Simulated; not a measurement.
{"formula": "NiScAlO4", "space_group": "Imma", "property": "altermagnetism and spin splitting", "method": {"name": "r²SCAN+U (U = 2.4 eV on Ni)", "program": "dft", "known_error": "Its classing of a given order agreed with a second analysis for all 137 antiferromagnets in our tests, so it is as sure as the calculated order and structure."}, "notes": ["These values belong to the calculated collinear order, which may well not be the real one, and another order would have others.", "The remaining notes are on the crystal's structure and ground state.", "In our tests on oxides of divalent Mn or Ni, the gap in r²SCAN with a U was mostly too narrow, by up to 1.8 eV.", "r²SCAN+U can choose the wrong magnetic order, or give one to a crystal that really has none."], "structure": {"cell": {"a": 5.846, "b": 6.02, "c": 8.288}, "sites": [["Ni", "4c", 0.25, 0.25, 0.25], ["Sc", "4a", 0, 0, 0], ["Al", "4e", 0, 0.25, 0.626], ["O", "8h", 0, 0.0015, 0.7474], ["O", "8i", 0.2487, 0.25, 0.999]], "relaxed_in": "r²SCAN+U (U = 2.4 eV on Ni)", "starting_structure": "a calculated one from the Alexandria database"}, "values": {"is_altermagnet": false, "largest_spin_moment_within_a_sphere_μB": 1.69, "best_other_order_less_best_altermagnet_meV_per_magnetic_atom": -10}, "ground_state": {"method": "r²SCAN+U", "program": "dft", "energy_above_hull_meV_per_atom": 55, "magnetic_order": "antiferromagnetic"}, "notes_on_the_results": {"notes": ["In the calculated order, spins are parallel out to 2.92 Å, and opposed in all of the Ni–Ni pairs at 5.12 Å and in none at 5.85 Å. The real crystal's pattern can be another.", "It isn't an altermagnet, since a translation takes one spin's atoms to the other's, which makes the two spins' bands the same at every k-point. Of the orders that were searched, the best altermagnet lies 10 meV per Ni higher. That compares the best order of each sort on the structure and k-points of the search's rougher runs, and so leaves out what each gains by relaxing."]}}